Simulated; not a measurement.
{"formula": "TiSb", "space_group": "P6_3/mmc", "property": "electric field gradients and quadrupole couplings", "method": {"name": "r²SCAN", "program": "dft", "known_error": "In our tests on 74 crystals, none a known magnet or with a U, 83 quadrupole couplings lay typically 10% from the measured ones, but small ones can be far off, and in four salts with nearly degenerate d orbitals Fe's Mössbauer splittings were mostly 1.6 to 3 times too large."}, "notes": ["The gradients are for atoms at rest. Vzz is the tensor's principal value of largest size. A coupling is the size of eQVzz/h, for the isotope's tabulated quadrupole moment Q (Stone, IAEA, INDC(NDS)-0833, 2021). A site's number counts its element's sites in the structure's order.", "Spin–orbit coupling is left out, which can move the gradients at and beside Sb. In our tests it moved some heavy elements' by next to nothing, and Bi's in Bi₂Se₃ by over half.", "The gradients are those of the magnetic state, whose order, uneven filling of the orbitals or slight distortion can give a site a gradient or an asymmetry that the structure's symmetry forbids. Where it makes a site's atoms differ, the largest is given. An NQR line leaves out the hyperfine field of that order, which would split it.", "The remaining notes are on the crystal's structure and ground state.", "A crystal with this formula and space group has been made, but this one began from another, predicted structure, and needn't have the same arrangement of atoms."], "caution": "Some of these results are doubtful; see the notes after them.", "values": {"sites": {"Ti": {"Vzz_1e21_V_per_m2": -1.83, "asymmetry": 0.0, "isotope": "49Ti", "quadrupole_coupling_size_MHz": 10.9, "highest_NQR_line_MHz": 2.34}, "Sb1": {"Vzz_1e21_V_per_m2": 2.4, "asymmetry": 0.0, "Vzz_axis": "along c", "isotope": "121Sb", "quadrupole_coupling_size_MHz": 31.5, "highest_NQR_line_MHz": 9.45}, "Sb2": {"Vzz_1e21_V_per_m2": -3.33, "asymmetry": 0.0, "Vzz_axis": "along c", "isotope": "121Sb", "quadrupole_coupling_size_MHz": 43.7, "highest_NQR_line_MHz": 13.1}}}, "structure": {"cell": {"a": 3.939, "c": 12.999}, "sites": [["Ti", "4f", "1/3", "2/3", 0.6201], ["Sb", "2a", 0, 0, 0], ["Sb", "2c", "1/3", "2/3", 0.25]], "relaxed_in": "r²SCAN", "starting_structure": "a calculated one from the Open Quantum Materials Database"}, "ground_state": {"method": "r²SCAN", "program": "dft", "energy_above_hull_meV_per_atom": 57, "magnetic_order": "antiferromagnetic"}, "notes_on_the_results": {"notes": ["By Löwdin's projections, Sb1's p orbital along the axis of Vzz holds 1.30 electrons, and the two across it 1.30 each on average; Sb2's p orbital along the axis of Vzz holds 1.31 electrons, and the two across it 1.26 each on average. These counts move charge from anions to cations, so they compare only between sites with like neighbours, and to about 0.03 electron. In our tests an imbalance of under 0.2 electron followed the gradient poorly.", "At Ti, a coarser mesh of k-points may change the gradient by up to a quarter, or by 0.04 × 10²¹ V/m² where it is small.", "The remaining notes are on the crystal's structure and ground state.", "The crystal lies 57 meV per atom above another structure of this formula, a measured one (COD 1531830) in space group P6_3/mmc too but with its atoms arranged differently.", "Only some starts reach its moments, and DFT often gives such a metal moments that the real one lacks, so this one's may not be real."]}, "run_times": {"this_property": ["r²SCAN single point with electric field gradients, 2 runs (8 atoms, spin-polarised): 52 s (1,280 k-points) and 1.8 min (3,087 k-points) on 16 vCPUs (Intel Xeon).", "r²SCAN single point (8 atoms, 676 k-points, spin-polarised): 2.1 min on 4 vCPUs (Intel Xeon).", "Together these used 52 vCPU-minutes."]}}